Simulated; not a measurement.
{"formula": "TaMoCo6", "space_group": "P-6m2", "property": "electric field gradients and quadrupole couplings", "method": {"name": "r²SCAN", "program": "dft", "known_error": "In our tests on 74 crystals, none a known magnet or with a U, 83 quadrupole couplings lay typically 10% from the measured ones, but small ones can be far off, and in four salts with nearly degenerate d orbitals Fe's Mössbauer splittings were mostly 1.6 to 3 times too large."}, "notes": ["The gradients are for atoms at rest. Vzz is the tensor's principal value of largest size. A coupling is the size of eQVzz/h, for the isotope's tabulated quadrupole moment Q (Stone, IAEA, INDC(NDS)-0833, 2021). A site's number counts its element's sites in the structure's order.", "Spin–orbit coupling is left out, which can move the gradients at and beside Ta. In our tests it moved some heavy elements' by next to nothing, and Bi's in Bi₂Se₃ by over half.", "The remaining notes are on the crystal's structure and ground state.", "r²SCAN puts the magnetic metals Cr, Fe and Co too low in energy beside many of their compounds, so one that has been made can seem unstable, most of all where that element is among its competing phases.", "A non-collinear magnetic order, of which none was calculated, may be lower.", "r²SCAN can give a metal moments that are too large, or that the real one lacks, and can choose the wrong order."], "caution": "Some of these results are doubtful; see the notes after them.", "values": {"sites": {"Ta": {"Vzz_1e21_V_per_m2": -7.13, "asymmetry": 0.2, "isotope": "181Ta", "quadrupole_coupling_size_MHz": 546, "highest_NQR_line_MHz": 117}, "Mo": {"Vzz_1e21_V_per_m2": -3.75, "asymmetry": 0.64, "isotope": "95Mo", "quadrupole_coupling_size_MHz": 2.0, "highest_NQR_line_MHz": 0.56}, "Co1": {"Vzz_1e21_V_per_m2": -2.59, "asymmetry": 0.97, "isotope": "59Co", "quadrupole_coupling_size_MHz": 26.3, "highest_NQR_line_MHz": 5.06}, "Co2": {"Vzz_1e21_V_per_m2": 4.67, "asymmetry": 0.84, "Vzz_axis": "at right angles to c (towards a neighbouring Mo)", "isotope": "59Co", "quadrupole_coupling_size_MHz": 47.4, "highest_NQR_line_MHz": 9.39}}}, "structure": {"cell": {"a": 5.104, "c": 4.172}, "sites": [["Ta", "1a", 0, 0, 0], ["Mo", "1d", "1/3", "2/3", 0.5], ["Co", "3j", 0.5037, 0.4963, 0], ["Co", "3k", 0.8259, 0.1741, 0.5]], "relaxed_in": "r²SCAN", "starting_structure": "a calculated one from the Materials Project"}, "ground_state": {"method": "r²SCAN", "program": "dft", "energy_above_hull_meV_per_atom": 73, "magnetic_order": "antiferromagnetic"}, "notes_on_the_results": {"notes": ["By Löwdin's projections, Co1's d orbitals hold 7.81 electrons, and dxy + dx²−y² − (dxz + dyz)/2 − dz² is −0.03, with z along the axis of Vzz; Co2's d orbitals hold 7.82 electrons, and dxy + dx²−y² − (dxz + dyz)/2 − dz² is +0.15, with z along the axis of Vzz. These counts move charge from anions to cations, so they compare only between sites with like neighbours, and to about 0.03 electron. A positive imbalance makes Vzz more positive, but uneven p orbitals, which aren't counted, often outweigh it.", "At Ta and Mo, a coarser mesh of k-points may change the gradient by up to a quarter, or by 0.04 × 10²¹ V/m² where it is small.", "The gradients are those of the magnetic state, whose order, uneven filling of the orbitals or slight distortion can give a site a gradient or an asymmetry that the structure's symmetry forbids. Where it makes a site's atoms differ, the largest is given. Vzz runs from −2.59 to +1.97 at Co1 and from +3.49 to +4.67 at Co2. An NQR line leaves out the hyperfine field of that order, which would split it.", "Where the asymmetry is near 1, Vzz's sign and axis say little.", "The remaining notes are on the crystal's structure and ground state.", "Learned potentials relaxed some other structures of this formula and put them higher, and DFT didn't calculate them, so one may still be lower.", "In its magnetic order, a distortion shifts atoms by up to 0.04 Å, which is averaged out in the structure that is given."]}, "run_times": {"this_property": ["r²SCAN single point with electric field gradients, 2 runs (16 atoms, spin-polarised): 1.8 min (448 k-points) and 4.6 min (990 k-points) on 16 vCPUs (AMD EPYC).", "r²SCAN single point (16 atoms, 600 k-points, spin-polarised): 4.2 min on 16 vCPUs (AMD EPYC).", "Together these used 2.8 vCPU-hours."]}}